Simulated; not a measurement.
{"step": "Pt(CH3)3(Cp)* → Pt(CH3)2(Cp)* + CH3*", "covered_by": "CH3*, 6 in the cell, or 3.8 a nm²", "abbreviations": {"Cp": "cyclopentadienyl, C5H5"}, "face": "PtSi(011)", "about": "Part of a network of reactions for the thermal atomic layer deposition of PtSi on itself. The slab was cut from the crystal at rev-vdW-DF2's lattice (a = 5.657, b = 3.626, c = 5.967 Å), and is 8.2 Å thick, with its lowest 50% of atoms held and Si outermost. In rev-vdW-DF2 it had the lowest surface energy of 37 endings of 9 low-index faces that aren't polar, each in its smallest cell, at chemical potentials midway between those of the film's equilibria with its two neighbouring solids. In rev-vdW-DF2's tests of this slab with Cl, CO and an adatom, a finer k-mesh than the energies' moved an energy of adsorption by up to 0.02 eV (1.4%), and more held layers by 0.11 eV (9.7%), where the percentages are of those energies' mean size.", "method": "Plane-wave PAW DFT in our DFT code. rev-vdW-DF2 made the structures and vibrations, from starts that learned potentials proposed, and r²SCAN+rVV10, optB88-vdW and RPBE are single points on those structures. optB88-vdW is close kin to rev-vdW-DF2, so their agreement shows little. RPBE has no dispersion, so it binds large fragments too weakly, to the slab and to each other. A star marks what is adsorbed. Energies are electronic, with no zero-point energy unless they say so. PET-MAD ran with D3 dispersion. The slab is Pt48Si48, with its lowest 48 atoms held, in a cell of 1.58 nm² by 27.5 Å, with a dipole correction. Its k-mesh is 2×2 shifted for structures and 2×2 shifted for energies, which are extrapolated from a Gaussian smearing of 0.2 eV. Each energy had a search for lower electronic states. rev-vdW-DF2's also tested for a magnet, and the other methods have spin only where it found one. In a bond or a structure the slab's atoms are marked (s) and the layer's (l), and z is from the slab's highest atom under the layer alone. Atoms count as bonded within 1.22 times the sum of their covalent radii plus 0.1 Å, and hollows of different stacking aren't told apart. Wavenumbers are with the slab held still, so by the reduced mass the stretch of a bond to one of its atoms is too low, by up to about half where that atom is much the lighter. The layer is held still too, so the stretch of a heavy atom's bond to one of its light atoms can be several times too low. The layer's copies are spectators, and whatever the equation names is added to them. Every structure has that same count, which stay whole on the slab but are arranged anew, and its energy is taken against the layer alone, as its own search arranged it, which needn't be the lowest way. What is added can squeeze the spectators into the rest of a small cell, which can cost more than on a wide face at this coverage. Only a metal atom that is added, bare or in a complex, may bond to spectators, and not if one of its ligands is their like. Any other bond to one counts as another species, and so as another step. Whether such a layer would form, or last at a process's temperature, isn't tested here. Each reactant and product is at its lowest found, in a cell of its own with the whole layer. But Pt(CH3)3(Cp)* was sought by landing the free molecule, so a lower form may lie behind a barrier. A path may pass through such a form, and the values still count from the given one.", "the_layer_alone_in_rev-vdW-DF2": {"copies_by_their_bonds": {"C to 1 Si": 6}}, "search": "The learned potential PET-MAD began 18 scans and 40 guesses with the bonds half made, tried tops in 112 further arrangements of the spectators, and refined the lowest. DFT tried 3 of its lowest paths, and a lower one may exist. Moves between sites, of the spectators too, are taken to be faster than the step.", "known_errors": ["Against 15 barriers of small molecules on Ru, Rh, Ir and NiAl, derived from measurements (three are those of functionals that match molecular beams, one of them RPBE), the mean absolute error was 0.41 eV (46% of the mean size) in rev-vdW-DF2, 0.50 (55%) in r²SCAN+rVV10, 0.35 (39%) in optB88-vdW and 0.16 (18%) in RPBE. On average rev-vdW-DF2 put the 7 from the gas 0.56 eV (77%) too low, the 5 splittings on the surface 0.29 eV (31%) too low and the 3 recombinations 0.28 eV (22%) too high. In rev-vdW-DF2, 29 differences between them of over 0.2 eV (0.87 on average) were 58% off, and 86% had the right sign. So rev-vdW-DF2 missed our pass mark (0.2 eV and 25%, with differences under 50% off and 85% right in sign). RPBE met it. Trends between faces are barely tested. No measured case had a halogen, a precursor or a large ligand, or was on Mo or a silicide.", "In all 26 whole reactions that were checked against tabulated enthalpies (of metal halides, carbonyls and RuO₄), all four methods put the way from the gaseous precursor to the film too far uphill, by a mean 1.6 to 1.9 eV a molecule (47% to 57% of the mean size). Their spread doesn't show this error, and how it's shared among the steps is unknown.", "That check is of clean faces. Among spectators only two values were checked, water's binding among O on Ru and CO's barrier to burning among O on Rh (with 0.44 of a layer, against the measured 0.5), and the mean absolute error was 0.18 eV (20% of the mean size) in rev-vdW-DF2, 0.33 (37%) in r²SCAN+rVV10, 0.18 (21%) in optB88-vdW and 0.27 (30%) in RPBE. These are too few for a pass.", "A lower arrangement may exist. A fragment that is no step's reactant has seldom had such a start.", "Of 161 random states and tops on covered faces, a search twice as long from another seed found one lower by over 0.1 eV for 29 (18%), by 1.12 eV at most, and only a higher one for 25. It found one for 1 of the 2 that had none.", "In 14 random cases with no spin in the narrower cells, VASP's r²SCAN+rVV10 gave the saddles' heights over their two ends within 0.008 eV of this program's on average (1.0% of their mean size), and 0.04 eV at worst."], "outcome": "The top is a saddle that was converged on DFT's forces, with a negative curvature along its mode. DFT relaxations from its two sides gave the structures before and after it. Those could stop at 0.05 eV/Å, so either may be a shelf and no true minimum. The saddle's mode hardly changes the reacting Pt–C distance, so it's mainly another motion, such as a turn, a slide or an approach to the slab.", "top_above_the_reactants_eV": {"covered": {"rev-vdW-DF2": 0.81, "r²SCAN+rVV10": 0.97, "optB88-vdW": 0.84, "RPBE": 0.85, "range": "0.16 eV, 18% of their mean size (0.16 eV without RPBE)"}, "clean": {"rev-vdW-DF2": 0.38, "r²SCAN+rVV10": 0.42, "optB88-vdW": 0.36, "RPBE": 0.52}}, "top_above_the_free_molecule_eV": {"covered": {"rev-vdW-DF2": -0.76, "r²SCAN+rVV10": -0.96, "optB88-vdW": -0.94, "RPBE": 1.11, "range": "2.07 eV, 220% of their mean size (0.20 eV without RPBE)", "signs": "differ, but only by RPBE's"}, "clean": {"rev-vdW-DF2": -0.45, "r²SCAN+rVV10": -0.64, "optB88-vdW": -0.55, "RPBE": 0.64}}, "rise_of_the_top_from_the_clean_face_eV": {"rev-vdW-DF2": -0.31, "r²SCAN+rVV10": -0.32, "optB88-vdW": -0.39, "RPBE": 0.46, "range": "0.85 eV, 230% of their mean size (0.08 eV without RPBE)", "signs": "differ, but only by RPBE's"}, "entrance": "PET-MAD pressed the molecule through the layer onto the slab and lifted it off in several ways, and DFT relaxed only the highest point of the lowest one or two, with the height of its centre held and springs that keep its bonds from stretching far, which can raise it. A point whose layer then moved by over 0.8 Å is passed over, so the easiest way in may be lower. It lay 4.4 Å from the slab, and at -0.25 eV against the free molecule in rev-vdW-DF2. So no clear barrier over the gas was seen, but the potential may hide one further in.", "rates": {"about": "By transition-state theory, at kT/h over the highest in free energy of the top and the two sides, with no tunnelling, diffusion or count of equivalent paths. Where two fragments meet, a constant is per site, and is to be multiplied by both coverages. The adsorbate's atoms vibrate harmonically on a rigid slab, with imaginary modes and those under 50 cm⁻¹ raised to that, which understates the entropy of what is loosely bound. They leave out the layer's own vibrations and the entropy of its arrangements. The products apart have no energy here, so no rise to them is counted.", "°C": [200, 300, 400], "forward": {"rev-vdW-DF2_zero_point_change_to_the_top_eV": -0.05, "rev-vdW-DF2_prefactor_over_the_top_at_300_°C_per_s": "7.4e+12", "log10_rate_constant_per_s": {"rev-vdW-DF2": [4.7, 6.2, 7.2], "r²SCAN+rVV10": [3.0, 4.8, 6.1], "optB88-vdW": [4.4, 5.9, 7.0], "RPBE": [4.3, 5.9, 6.9], "range": [1.7, 1.4, 1.1], "range_without_RPBE": [1.7, 1.4, 1.1]}}, "from_the_gas": {"about": "Of an ideal gas that is trapped at every collision, and then either leaves or takes this step, on 15 sites a nm². It assumes a free way to where the path begins, which may be a ready hole in the layer, so the real chance may be orders of magnitude lower.", "collisions_per_site_and_s_at_10_Pa": [4600.0, 4200.0, 3900.0], "log10_chance_per_collision_if_the_way_in_is_free": {"rev-vdW-DF2": [0.0, -0.5, -1.2], "r²SCAN+rVV10": [0.0, 0.0, -0.2], "optB88-vdW": [0.0, 0.0, -0.2], "RPBE": [-18.9, -16.7, -15.1], "range": [18.9, 16.7, 14.9], "range_without_RPBE": [0.0, 0.5, 1.0]}}}, "in_rev-vdW-DF2": {"apart": {"Pt(CH3)3(Cp)*": "Pt to 1 Si; C to 1 Si", "CH3*": "C to 1 Si"}, "along_the_path": {"before": {"eV_against_the_top_on_the_structures_mesh": -0.8, "parting_Pt1–C10_Å": 2.07, "bonded": "Pt to 1 Si; C to 1 Si"}, "top": {"eV_against_the_top_on_the_structures_mesh": 0.0, "parting_Pt1–C10_Å": 2.24, "bonded": "Pt to 1 Pt and 2 Si"}, "after": {"eV_against_the_top_on_the_structures_mesh": -0.83, "parting_Pt1–C10_Å": 4.0, "bonded": "Pt to 1 Pt and 1 Si; C to 1 Si"}}, "at_the_top": {"bonds_to_the_slab_Å": {"Pt1–Si(s)": [2.46, 2.48], "Pt1–Pt(s)": [3.0]}, "own_bonds_Å": {"Pt1–C2": 2.15, "Pt1–C6": 2.12, "Pt1–C10": 2.24, "C14–C16": 1.36, "C16–C18": 1.45, "C18–C20": 1.36, "Pt1–C22": 2.24, "C14–C22": 1.48, "C20–C22": 1.48}, "bader_charge_e": -0.57, "bader_charges_e": {"Pt1": 0.06, "C2": -0.12, "C6": -0.1, "C10": -0.21, "C14": -0.05, "C16": -0.06, "C18": -0.07, "C20": -0.07, "C22": -0.12}, "work_function_eV": {"the_layer_alone": 4.23, "with_it": 4.41}, "wavenumbers_cm-1": "20i 50 60 80 91 97 120 127 143 161 187 203 218 237 244 273 279 301 392 464 485 558 626 689 730 751 769 781 797 800 804 810 829 853 880 896 955 986 1018 1080 1104 1155 1175 1203 1207 1277 1367 1374 1394 1404 1413 1413 1420 1441 1531 2881 2941 2948 2977 2994 3039 3045 3045 3069 3076 3084 3102 3115 3145", "to_the_nearest_spectators_Å": ["H3–H(l) 2.26", "H13–H(l) 2.45", "H19–H(l) 2.64"], "structure_Å": "Pt1 0.00 0.00 1.79; C2 -0.65 -1.70 2.92; H3 -1.69 -1.95 2.69; H4 -0.01 -2.56 2.67; H5 -0.56 -1.44 3.98; C6 0.03 1.31 3.45; H7 -0.42 0.77 4.30; H8 -0.56 2.20 3.21; H9 1.07 1.57 3.66; C10 -2.16 0.57 1.91; H11 -2.99 0.05 1.39; H12 -2.32 0.42 2.98; H13 -2.21 1.63 1.62; C14 2.20 -0.99 3.74; H15 1.71 -1.88 4.13; C16 3.02 -0.16 4.45; H17 3.26 -0.25 5.51; C18 3.52 0.88 3.56; H19 4.19 1.68 3.85; C20 3.02 0.66 2.31; H21 3.25 1.23 1.41; C22 2.10 -0.51 2.35; H23 2.26 -1.25 1.56; Pt(s) 0.77 -0.76 -1.01; Si(s) -1.44 -0.87 -0.02; Si(s) 0.83 1.57 0.05; H(l) -2.67 -3.97 2.48; H(l) -3.86 3.35 2.18; H(l) 5.57 2.79 1.89"}}, "notes": ["Pt(CH3)3(Cp)* is bound differently on the clean face (C to 1 Si), so the two faces' values are of unlike states.", "The two faces' tops are bound in unlike ways, so their difference includes a change of path.", "In RPBE the reactant lies above the free molecule at this structure, so barriers and rates from that state mean little there."], "run_times": ["a search for a fragment's layers with the learned potential PET-MAD (176 atoms): 6,573 s on 16 vCPUs (AMD EPYC).", "anneals by molecular dynamics, and relaxations with a learned potential, and not DFT (120 atoms): 118 s on one shared H100.", "relaxations with a learned potential, and not DFT (120 atoms): 1 s on one shared H100.", "rev-vdW-DF2 relaxation of a slab in our DFT code, 4 runs (120 atoms): 216 to 423 s each on 16 vCPUs (AMD EPYC).", "rev-vdW-DF2 single point on a slab in our DFT code, with a search for lower electronic states, 4 runs (120 to 143 atoms): 54 to 1,012 s each on 16 vCPUs (AMD EPYC, Intel Xeon).", "a search for a fragment's poses with the learned potential PET-MAD (119 atoms): 1,479 s on 16 vCPUs (Intel Xeon).", "a search for a step's saddles with the learned potential PET-MAD, 2 runs (119 to 143 atoms): 1,792 to 2,740 s each on 16 vCPUs (AMD EPYC, Intel Xeon).", "a search for a fragment's poses among spectators with the learned potential PET-MAD (143 atoms): 1,593 s on 16 vCPUs (Intel Xeon).", "rev-vdW-DF2 search for a saddle and its ends in our DFT code, with the learned potential PET-MAD choosing the steps (143 atoms): 9,879 s on 16 vCPUs (Intel Xeon).", "r²SCAN+rVV10 single point on a slab in our DFT code, with a search for lower electronic states, 2 runs (120 to 143 atoms): 208 to 371 s each on 16 vCPUs (AMD EPYC, Intel Xeon).", "optB88-vdW single point on a slab in our DFT code, with a search for lower electronic states, 2 runs (120 to 143 atoms): 54 to 77 s each on 16 vCPUs (AMD EPYC, Intel Xeon).", "RPBE single point on a slab in our DFT code, with a search for lower electronic states, 2 runs (120 to 143 atoms): 38 to 42 s each on 16 vCPUs (AMD EPYC).", "rev-vdW-DF2 force constants of an adsorbate by finite differences in our DFT code, 4 runs (143 atoms): 1,425 to 2,564 s each on 16 vCPUs (Intel Xeon)."]}